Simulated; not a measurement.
{"formula": "K3Bi3TiS8", "space_group": "R-3m", "property": "effective masses", "method": {"name": "r²SCAN+rVV10 without spin–orbit coupling or phonons, as the bare bands' conductivity masses, averaged over each edge's carriers at 300 K", "program": "The DFT code and BoltzTraP2 26.3.1", "known_error": "Without spin–orbit coupling, masses in compounds of Tl, Pb, Bi, Po or At can be far off, and in our tests on two lead chalcogenides were about four times the measured ones or more."}, "notes": ["A carrier's mass is the harmonic mean over directions.", "The distance to the next band is the least at one k-point, among the states within 0.1 eV of the edge.", "Spin–orbit coupling on its heavy atoms can change the masses markedly.", "Coordinates of k are in the reciprocal axes of the conventional cell.", "The remaining notes are on the crystal's structure and ground state.", "With spin–orbit coupling a gap in r²SCAN+rVV10 is usually too narrow, so it needn't be nearer the real one than the gap without."], "caution": "The crystal's structure or ground state is in some doubt; see the notes after the results.", "values": {"electron_mass_mₑ": 1.2, "electron_masses_by_direction_mₑ": {"in the ab plane": 0.8, "along c": 40}, "electron_density_of_states_mass_mₑ": 8.0, "effective_density_of_conduction_states_at_300_K_per_cm3": 5.7e+20, "conduction_bottom_at": "zone-boundary point k = (0.5, 0, 0.5)", "distance_to_the_next_conduction_band_eV": 0.01, "hole_mass_mₑ": 0.8, "hole_masses_by_direction_mₑ": {"in the ab plane": 0.54, "along c": 14}, "hole_density_of_states_mass_mₑ": 8.2, "effective_density_of_valence_states_at_300_K_per_cm3": 5.9e+20, "valence_top_at": "near k = (0.31, 0.19, 0.43)", "distance_to_the_next_valence_band_eV": 0.02}, "structure": {"cell": {"a": 7.935, "c": 22.338}, "sites": [["K", "9d", 0.5, 0, 0.5], ["Bi", "9e", 0.5, 0, 0], ["Ti", "3a", 0, 0, 0], ["S", "6c", 0, 0, 0.261], ["S", "18h", 0.1488, 0.8512, 0.0637]], "relaxed_in": "r²SCAN+rVV10", "starting_structure": "a calculated one from the Alexandria database"}, "ground_state": {"method": "r²SCAN+rVV10", "program": "dft", "energy_above_hull_meV_per_atom": 24, "magnetic_order": "none"}, "notes_on_the_results": {"notes": ["The valence band comes within 0.02 eV of its top at the zone-boundary point k = (0.5, 0, 0.5) too.", "The remaining notes are on the crystal's structure and ground state.", "Spin–orbit coupling narrows the gap in r²SCAN+rVV10 little, if at all. In our tests on such compounds of Pb, Bi or Po, that gap was typically 20 to 30% narrower than HSE06's, which may itself be too wide."]}, "run_times": {"this_property": ["r²SCAN+rVV10 single point with band energies, 6 runs (15 atoms, 25 k-points): from 12 s (bands at 24 k-points) to 43 s (bands at 320 k-points) on 16 vCPUs (Intel Xeon), summing to 2.5 min.", "r²SCAN+rVV10 single point with band energies (15 atoms, 25 k-points, bands at 1 k-point): 12 s on 4 vCPUs (Intel Xeon).", "BoltzTraP2, band interpolation and Boltzmann transport (15 atoms, 6 bands, 645 irreducible k-points): 31 s on 4 vCPUs (AMD EPYC).", "Together these used 43 vCPU-minutes."]}}